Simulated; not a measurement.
{"formula": "Sr2Au4Ge3Sb", "space_group": "P-4m2", "property": "electric field gradients and quadrupole couplings", "method": {"name": "r²SCAN", "program": "dft", "known_error": "These runs use's own PAW data, which differ from the ground state's."}, "notes": ["The gradients are for atoms at rest. Vzz is the tensor's principal value of largest size. A coupling is the size of eQVzz/h, for the isotope's tabulated quadrupole moment Q (Stone, IAEA, INDC(NDS)-0833, 2021). A site's number counts its element's sites in the structure's order.", "Spin–orbit coupling is left out, which can move the gradients at and beside Au and Sb. In our tests it moved some heavy elements' by next to nothing, and Bi's in Bi₂Se₃ by over half."], "caution": "Some of these results are doubtful; see the notes after them.", "structure": {"cell": {"a": 4.55, "c": 10.917}, "sites": [["Sr", "2g", 0, 0.5, 0.2371], ["Au", "1a", 0, 0, 0], ["Au", "1b", 0.5, 0.5, 0], ["Au", "2g", 0, 0.5, 0.6468], ["Ge", "1c", 0.5, 0.5, 0.5], ["Ge", "2g", 0, 0.5, 0.8763], ["Sb", "1d", 0, 0, 0.5]], "relaxed_in": "r²SCAN", "starting_structure": "a calculated one from the Alexandria database"}, "values": {"sites": {"Sr": {"Vzz_1e21_V_per_m2": 1.56, "asymmetry": 0.27, "isotope": "87Sr", "quadrupole_coupling_size_MHz": 11.5, "highest_NQR_line_MHz": 1.91}, "Au1": {"Vzz_1e21_V_per_m2": -4.63, "asymmetry": 0.0, "Vzz_axis": "along c", "isotope": "197Au", "quadrupole_coupling_size_MHz": 61.2, "highest_NQR_line_MHz": 30.6}, "Au2": {"Vzz_1e21_V_per_m2": -4.78, "asymmetry": 0.0, "Vzz_axis": "along c", "isotope": "197Au", "quadrupole_coupling_size_MHz": 63.2, "highest_NQR_line_MHz": 31.6}, "Au3": {"Vzz_1e21_V_per_m2": -10.4, "asymmetry": 0.35, "Vzz_axis": "along c (towards a neighbouring Ge)", "isotope": "197Au", "quadrupole_coupling_size_MHz": 138, "highest_NQR_line_MHz": 70.5}, "Ge1": {"Vzz_1e21_V_per_m2": -10.7, "asymmetry": 0.0, "isotope": "73Ge", "quadrupole_coupling_size_MHz": 50.9, "highest_NQR_line_MHz": 8.49}, "Ge2": {"Vzz_1e21_V_per_m2": 0.67, "asymmetry": 0.05, "isotope": "73Ge", "quadrupole_coupling_size_MHz": 3.16, "highest_NQR_line_MHz": 0.527}, "Sb": {"Vzz_1e21_V_per_m2": -10.3, "asymmetry": 0.0, "isotope": "121Sb", "quadrupole_coupling_size_MHz": 136, "highest_NQR_line_MHz": 40.7}}}, "ground_state": {"method": "r²SCAN", "program": "dft", "energy_above_hull_meV_per_atom": 67, "magnetic_order": "none"}, "notes_on_the_results": {"notes": ["At Au1, a coarser mesh of k-points changes the gradient by 10%.", "By Löwdin's projections in the DFT code, Au1's d orbitals hold 9.61 electrons, and dxy + dx²−y² − (dxz + dyz)/2 − dz² is +0.02, with z along the axis of Vzz; Au2's d orbitals hold 9.61 electrons, and dxy + dx²−y² − (dxz + dyz)/2 − dz² is +0.01, with z along the axis of Vzz; Au3's d orbitals hold 9.60 electrons, and dxy + dx²−y² − (dxz + dyz)/2 − dz² is +0.03, with z along the axis of Vzz. These counts move charge from anions to cations, so they compare only between sites with like neighbours, and to about 0.03 electron. A positive imbalance makes Vzz more positive, but uneven p orbitals, which aren't counted, often outweigh it.", "The gradient at Au1, Au2 and Au3 is less sure than the known error says. Those of linear gold(I) were 11 to 38% too small, and those of square-planar gold(III) up to 1.9 mm/s off, most of all where the measured one is near zero.", "At Sr, Ge1, Ge2 and Sb, a coarser mesh of k-points may change the gradient by up to a quarter, or by 0.04 × 10²¹ V/m² where it is small."]}, "run_times": {"this_property": ["r²SCAN single point with electric field gradients (10 atoms, 1,690 k-points): 3.5 min on 4 vCPUs (Intel Xeon).", "r²SCAN single point with electric field gradients on a coarser k-mesh as a check (10 atoms, 784 k-points): 72 s on 4 vCPUs (Intel Xeon).", "r²SCAN single point (10 atoms, 384 k-points): 42 s on 4 vCPUs (AMD EPYC).", "Together these used 21 vCPU-minutes."]}}